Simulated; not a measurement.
{"material": "amorphous Ti₃₅Si₃₃Nb₃₂ oxide", "nominal_atomic_percent": {"Nb": 10.13, "O": 68.35, "Si": 10.44, "Ti": 11.08}, "how_its_cells_were_made": "The learned potential PET-MAD-S 1.6 cooled 6 melts of about 99 atoms (starting temperature 3900 to 4300 K) at 86 to 94 K/ps, with its pressure corrected to DFT's, to 45% of their starting temperature, and then to 300 K in a few ps. VASP, in r²SCAN+rVV10 without spin, then relaxed each glass's atoms and volume at 0 K. Springs kept the hot anions from pairing. So fast a quench leaves more disorder than a real glass has, and the composition may really crystallise or unmix.", "cells": 6, "density": {"method": "The volume that VASP's r²SCAN+rVV10 gave after the learned potential's quench.", "known_error": "It was 4% from the measured density (root mean square) in 45 oxide glasses and dense films.", "g_per_cm3": 3.34}, "thermal_conductivity": {"method": "Calculated by the harmonic theory of Allen and Feldman, in r²SCAN+rVV10 without spin, by our plane-wave PAW DFT code. That relaxed each cell's atoms again at its volume, to 0.003 eV/Å, and found its force constants by perturbation theory, at 500 eV and Γ. They were interpolated to 4×4×4 wavevectors, with the long-ranged forces of the Born charges. A mode's diffusivity sums its couplings to the others by the heat flux, and we gave that sum's delta function a Gaussian's standard deviation of 1.2 to 1.3 meV, which is four spacings of the lower half of the modes. The modes have Bose–Einstein statistics, and the structure is frozen at every temperature. Anharmonicity, the long free paths of sound waves, any electrons' heat and a film's interfaces are left out.", "known_error": "It usually reads low, and it failed its check on films. For about 55 bulk oxide glasses at room temperature, it gave a median 0.8 of the measured value, and 0.65 to 1.1 for eight in ten. About a quarter of those were measured as diffusivities, which we multiplied by our own heat capacities. For 19 oxide and nitride films the median was 0.8 too, but that range was 0.5 to 1.6, and it predicted the changes between one laboratory's films no better than assuming none. In–Zn and In–Ga–Zn oxides read 0.45 to 0.75, and no oxide of Hf or Zr could be checked. Other temperatures are nearly unchecked, and the cold values can be much lower still, as Si₃N₄'s was at 100 K.", "numerical_tests": "In tests on three to fourteen oxide cells each, other k-points, a higher cutoff or HSE06 moved the value at 300 K by under 2%. Twice the atoms moved Al₂O₃'s by 2%, and SiO₂'s by −1 ± 8%. VASP's force constants, with our own sum, agreed within 3% in two cells.", "cautions": ["Some of these results are doubtful; see the notes after them."], "at_300_k_w_per_m_k": 0.794, "its_standard_error_over_the_cells": 0.02, "by_cell_at_300_k_w_per_m_k": {"1": 0.768, "2": 0.734, "3": 0.767, "4": 0.814, "5": 0.858, "6": 0.824}, "thermal_diffusivity_at_300_k_mm2_per_s": 0.398, "by_temperature_w_per_m_k": {"100 K": 0.407, "150 K": 0.556, "200 K": 0.66, "250 K": 0.736, "300 K": 0.794, "400 K": 0.872, "500 K": 0.92, "600 K": 0.95}, "notes_on_the_results": {"cautions": ["In cell 1, some interpolated modes away from Γ are imaginary, and are left out."]}}, "minimum_thermal_conductivity": {"method": "Cahill and Pohl's formula, for comparison, with the speeds of sound from Voigt's averages of VASP's r²SCAN+rVV10 elastic constants. For those a learned potential proposed how the ions follow a strain.", "known_error": "For about 75 oxides and nitrides, the value at 300 K was a median 1.0 times the measured one, and 0.7 to 1.6 for eight in ten. Such cells' Young's moduli average about a fifth under the measured ones, so the speeds are probably a tenth low.", "longitudinal_and_transverse_speeds_km_per_s": [5.01, 2.85], "at_300_k_w_per_m_k": 0.91, "at_high_temperature_w_per_m_k": 1.0}, "thermodynamics": {"method": "Our harmonic sums over the same r²SCAN+rVV10 modes of our DFT code, at constant volume.", "known_error": "They weren't checked against measurements. They leave out anharmonicity, expansion, the glass transition and the configurational entropy.", "heat_capacity_j_per_g_k": {"100 K": 0.233, "150 K": 0.358, "200 K": 0.458, "250 K": 0.536, "300 K": 0.598, "400 K": 0.684, "500 K": 0.738, "600 K": 0.773}, "vibrational_entropy_at_300_k_j_per_k_and_mole_of_atoms": 17.3, "zero_point_energy_mev_per_atom": 83.2}, "vibrations": {"method": "Our sums over the same harmonic r²SCAN+rVV10 modes and Allen–Feldman diffusivities of our DFT code, with the cells pooled. A participation ratio is 1 where all atoms share a mode's energy equally.", "known_error": "They weren't checked against measurements. In four cells of various glasses, VASP's wavenumbers agreed within about 5 cm⁻¹ (root mean square). So small a cell describes the lowest band poorly, and overstates a localised mode's participation ratio.", "columns": ["per cent of the modes", "their mean diffusivity in mm²/s", "per cent of the conductivity at 300 K", "their mean participation ratio at Γ", "per cent of the infrared intensity at Γ, by the Born charges of every cell"], "by_wavenumber_per_cm": {"0 to 100": [7.5, 0.734, 19.9, 0.39, 0.3], "100 to 200": [14.9, 0.519, 27.2, 0.45, 2.4], "200 to 300": [16.2, 0.408, 21.6, 0.44, 7.0], "300 to 400": [14.0, 0.296, 12.2, 0.42, 10.9], "400 to 500": [10.6, 0.243, 6.5, 0.34, 11.7], "500 to 600": [8.5, 0.228, 4.1, 0.27, 13.4], "600 to 700": [8.0, 0.232, 3.2, 0.25, 16.3], "700 to 800": [5.2, 0.28, 2.0, 0.22, 10.3], "800 to 900": [4.3, 0.296, 1.4, 0.19, 10.7], "900 to 1000": [5.1, 0.249, 1.0, 0.17, 8.8], "1000 to 1100": [4.2, 0.24, 0.6, 0.14, 5.7], "1100 to 1200": [1.3, 0.143, 0.1, 0.05, 2.0], "1200 to 1300": [0.2, 0.037, 0.0, 0.02, 0.4]}}, "dielectric_response": {"method": "Perturbation theory in r²SCAN+rVV10 by our DFT code, on a shifted 2×2×2 mesh, with the ions' part from the harmonic modes at Γ. One soft mode can dominate that part in a cell, so these are medians over every cell.", "known_error": "These weren't themselves checked against measurements. In 356 oxide cells both constants were a median 2% above those of a method in VASP, whose static constant erred by about 25% against measured oxides. That one was 1.6 to 1.8 times too high for five of nine films with much La or Zr, and only 0.4 to 0.6 of the four highest measured constants, those of Nb₂O₅, SrTa₂O₆, LaLuO₃ and a bismuth borate.", "electronic_dielectric_constant": 3.73, "static_dielectric_constant": 13.4, "mean_born_charges_e": {"Nb": 5.79, "O": -2.23, "Si": 3.92, "Ti": 4.72}}, "run_times": ["r²SCAN+rVV10 relaxation, perturbation theory with a field and Allen–Feldman sums in our DFT code, 6 runs (98 to 101 atoms): 418 to 616 s each on 16 vCPUs (AMD EPYC)."]}